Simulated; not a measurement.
{"formula": "CuAlGeS4", "space_group": "I-4", "property": "point defect", "of": {"defect": "Ge on Al's site"}, "method": {"name": "r²SCAN supercell at one k-point, searched from several starting structures in PBEsol, corrected for its size, and set against HSE06's band edges", "program": "VASP 6.6.1, with our DFT code for the band edges and the permittivity, and pydefect 0.10.1 for the correction"}, "notes": ["Charges from +1 to −1 were calculated, in a supercell of 56 atoms whose images lie 10.7 Å apart. There, at one mean-value k-point, away from Γ, VASP relaxed ten defect structures with PBEsol, and then, with r²SCAN, the best at each charge that the defect held. A relaxation stops, often at its first step in the second functional, once it is predicted to gain under 4 meV more in the first or 8 meV in the second, and that gain is counted. One that runs out of steps may have up to 50 meV left. The size correction (after Kumagai and Oba) uses a static permittivity of 7.8 to 9.2 by axis.", "The remaining notes are on the crystal's structure and ground state.", "r²SCAN puts Cu's and Ag's filled d levels too high, so such a compound's gap is typically 0.6 to 1.1 eV too narrow, and can close."], "caution": "Some of these results are doubtful; see the notes after them.", "values": {"host_band_gap_eV": 2.97, "stable_charges": [1, 0, -1], "transition_levels": [{"charges": "+1/0", "above_valence_band_eV": 1.99, "below_conduction_band_eV": 0.98}, {"charges": "0/-1", "above_valence_band_eV": 2.17, "below_conduction_band_eV": 0.81}], "formation_energy_with_fermi_level_at_valence_band_top_eV": {"+1": -0.98, "0": 1.01, "-1": 3.18}, "formation_energy_with_fermi_level_in_mid_gap_eV": 0.51, "growth_for_these_energies": {"favours_the_defect": "most", "chemical_potentials_from_elements_at_0_K_eV": {"Ge": 0.0, "Al": -2.33}, "in_equilibrium_with": ["elemental Ge", "solid GeS₂ from the Materials Project", "solid Cu₅Ge₂S₇ (structure by analogy)"]}, "opposite_growth": {"chemical_potentials_from_elements_at_0_K_eV": {"Ge": -1.13, "Al": -3.09}, "in_equilibrium_with": ["solid GeS₂ from the Materials Project", "solid CuAl₅S₈ from the Materials Project", "solid Cu₃GeS₄ from Alexandria"], "adds_to_formation_energy_eV": 0.36}, "unpaired_electrons": {"+1": 0, "0": 1, "-1": 0}, "capture_of_a_carrier": {"charge_before": 0, "captures": "hole", "zero_phonon_line_eV": 1.99, "relaxation_energy_eV": 0.54, "mean_phonon_energy_meV": 32, "huang_rhys_factor": 17.0, "classical_barrier_to_nonradiative_capture_eV": 0.96, "emission_peak_if_radiative_eV": 1.45, "emission_width_at_300_K_eV": 0.42}}, "structure": {"cell": {"a": 5.338, "c": 10.031}, "sites": [["Cu", "2a", 0, 0, 0], ["Al", "2b", 0, 0, 0.5], ["Ge", "2c", 0, 0.5, 0.25], ["S", "8g", 0.2452, 0.2498, 0.3719]], "relaxed_in": "r²SCAN", "starting_structure": "a calculated one, made by putting other elements into a structure from the Materials Project or the Crystallography Open Database and relaxing it with the learned potential PET-OMat"}, "ground_state": {"method": "r²SCAN", "program": "our DFT code", "energy_above_hull_meV_per_atom": 0, "magnetic_order": "none"}, "notes_on_the_results": {"notes": ["Aligned by the mean electrostatic potential, HSE06's valence-band top lies 0.67 eV below r²SCAN's, and its conduction-band bottom 0.23 eV above r²SCAN's, whose gap is 2.08 eV with the supercell's settings. Unless it is said below, a deep level stays put while those edges move, so its depth changes by that edge's shift.", "At a charge of +1, it has 4 S at 2.27 Å, where Al had 4 S at 2.27 Å. At a charge of 0, with one unpaired electron and 81% of the atoms' spin on one Ge and four S, it has 4 S at 2.42 Å, where Al had 4 S at 2.27 Å. At a charge of −1, it has 4 S at 2.49 to 2.61 Å, where Al had 4 S at 2.27 Å, and lies 0.4 Å off the site.", "At a charge of 0 the defect can capture a hole from the valence-band top, which frees 1.99 eV. The atoms then move, by 2.5 amu^½ Å in mass-weighted distance, and give 0.54 eV to phonons, so the emission peaks at 1.45 eV. Of that relaxation, 0.05 eV is the correction for the cell's size, mostly for the ions' polarisation beyond it. The motion and its forces are only those within the cell. By the forces that set off that motion, the phonons' mean energy is 32 meV, and so the Huang–Rhys factor is 17. That makes the band 0.31 eV wide at half its height in the cold, and 0.42 eV at 300 K. The two states' parabolas cross 0.96 eV up, which is the classical barrier to capture without light. Any error in HSE06's gap passes into these energies. Stiff modes rule the phonons' mean energy, so the Huang–Rhys factor is a lower bound. In our tests in GaN, this method's emission peaks were 0.15 to 0.9 eV too low.", "With the Fermi level less than 0.98 eV above the valence-band top its energy is below zero, so it would form until it had pushed the Fermi level back.", "The charge 0 is stable by only 0.09 eV, which is within this method's error, so it may not be stable at all. Only the nearest neighbours are listed, so longer bonds may be left out. HSE06 often makes so wide a gap too narrow, by a few tenths of an eV or, in the widest, by over 2 eV, so levels may lie further from one edge or both than is given, and one just inside the true gap may be missed. The edges' error also passes into the formation energies of charged states, and of those with a shallow or localised carrier."], "on_the_method": {"known_error": "This sort of defect wasn't checked systematically, but donors' levels deeper than 0.1 eV were 0.4 eV from measured ones on average, and anion vacancies' 0.6 eV; formation energies were 0.5 eV off for Schottky and Frenkel pairs, nearly all in halides, and a like calculation of neutral oxygen vacancies was 0.8 eV off."}}, "run_times": {"this_property": ["Our DFT code, r²SCAN single point (7 atoms, 75 k-points): 5 s on 4 vCPUs (AMD EPYC).", "Our DFT code, HSE06 single point with band energies (7 atoms, 75 k-points, bands at 5 k-points): 46 s on 16 vCPUs (AMD EPYC).", "Our DFT code, r²SCAN single point with band energies (7 atoms, 128 k-points, bands at 4 k-points): 8 s on 4 vCPUs (Intel Xeon).", "Our DFT code, r²SCAN DFPT Γ-point phonons, permittivity and Born charges with their ground state (7 atoms, 5×5×5 k-mesh, further k-points of its own for the field's response): 20 s on 16 vCPUs (AMD EPYC).", "pydefect, finite-size charge corrections, 11 runs: 2 to 3 s each on 4 vCPUs (AMD EPYC), summing to 25 s.", "Its runs, timed or not, include those on the perfect crystal, and any on an element, but not those behind its hull of competing phases."]}}